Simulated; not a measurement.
{"material": "amorphous SiO₂/largely crystalline HfO₂ with an oxide layer of Ca", "family": "dipole layers between amorphous silica and largely crystalline hafnia", "design": {"dopant": "Ca", "codopant": null, "share": 50}, "added_cations_1e14_per_cm2": {"Ca": 7.26}, "method": "Learned potentials made this structure. NEP89 quenched the two films, and PET-MAD relaxed them, and then, with every mass set to 25 u, melted the middle of the stack at 5000 K, held it at 3200 K for 4.5 ps, cooled it to 1400 K in 9 ps and then to 100 K, and relaxed it. r²SCAN at 500 eV (PAW, Γ point, dipole correction) then relaxed it for up to 12 steps, towards 0.12 eV/Å. Atoms tagged 0 stayed where the potentials put them, and those tagged 2 moved as one body. The undoped stacks' and crystalline oxides' values were calculated beforehand in the DFT code, with the same PAW files. A threshold shift is the vacuum step of a blank, which is the same stack with a layer of HfO₂, less this stack's.", "check_against_measurements": "This method missed its check: for six elements, differences between mean shifts were 0.32 V off, where 0.25 was allowed and predicting no change gives 0.44. That supports a large change's direction, and not its size. The other quantities are unchecked. No measured shift was compared for Ca.", "limits": "There is no silicon channel, gate metal or fixed charge, and the layer was put at the interface by hand. The potentials have no explicit long-range electrostatics. PET-MAD's energies favour large dipoles more than r²SCAN's do, so it probably exaggerates differences between layers. The slab's free faces can set its gap. The melt's height is fixed by an assumed volume for each oxide, which the added thickness mostly repeats.", "note": "This is one small glass. Its step scatters from glass to glass by 0.6 to 1.2 V, depending on the layer, so only the mean of many is a prediction. A state's shares are as the DFT code divides it among the atoms, and another division would give other shares.", "zero_of_the_shifts": "The blank only adds HfO₂ to HfO₂, which should shift nothing, yet its vacuum step lies 0.26 ± 0.05 V from that of the stack with no layer, for an unknown cause. So the zero of these shifts is unsure by about that much, and those from the blank were mostly more negative than the measured ones.", "threshold_shift_of_all_cells_V": {"mean": -0.842, "standard_error": 0.079, "cells": 128, "mean_from_the_stack_with_no_layer": -0.578}, "r2SCAN": {"vacuum_step_hafnia_less_silica_eV": -0.395, "slab_gap_eV": 4.323, "highest_filled_state_shares": {"O": 0.95, "Si": 0.0, "Hf": 0.05, "Ca": 0.0}, "lowest_empty_state_shares": {"O": 0.69, "Si": 0.23, "Hf": 0.03, "Ca": 0.06}, "threshold_shift_V": -1.066, "largest_force_left_eV_per_angstrom": 0.066, "dopants": {"Ca": {"effective_coordination_number": 4.79, "oxygen_bond_angstrom": 2.342, "share_of_its_oxygens_on_Si": 0.42, "share_of_its_oxygens_on_Hf": 0.7}}, "Si_O_Si_bridges": 43, "oxygens_on_one_Si": 10, "O_O_bonds": 0}, "structure_from_the_learned_potentials": {"cell_angstrom": [10.5, 10.5, 29.0], "elements": "O Si O O O O O O O O O O O Si Si Si O O Si Si O O O O Si Si O Si Si O Si O Si O O O O Si O Si Si O O O Si O O O O O Si O O O O O O O Si O Si O Si O O Si Si Si Si O O O Hf O O Hf Hf O O O O O O O O O O O O Hf O O O Hf O Hf O O O O O O Hf O Hf O O Hf Hf Hf O O Hf O O O Hf Hf O O O O Hf O Hf Hf O Hf O Hf O Hf O O Hf Hf O O O Hf O O O Hf Ca Ca Ca O O O O Ca O O Ca Ca O O Ca Ca", "tags": "0110011100010000110011011111000110010011100000101001011000011110001100111112112222211121222111121121222111221121222211221121212211222112221112121111111111111111", "positions_angstrom": [[9.02, 7.674, 6.283], [9.309, 8.931, 12.067], [3.542, 7.902, 10.971], [6.569, 7.898, 8.893], [5.704, 0.952, 7.935], [1.894, 6.478, 13.417], [7.814, 9.282, 12.778], [2.591, 1.624, 10.119], [7.184, 9.766, 6.345], [5.627, 4.313, 5.717], [6.888, 3.154, 7.602], [3.08, 1.878, 12.774], [9.786, 10.264, 6.243], [10.114, 6.482, 6.621], [3.222, 9.884, 6.563], [6.782, 3.162, 5.974], [10.094, 7.799, 13.002], [5.674, 5.816, 14.85], [4.653, 4.762, 6.983], [9.652, 3.538, 6.258], [5.566, 5.605, 10.473], [1.067, 7.036, 10.912], [3.261, 10.345, 8.115], [5.756, 2.812, 9.971], [5.327, 4.043, 10.927], [2.171, 7.868, 10.03], [1.805, 9.46, 9.94], [0.646, 6.624, 12.439], [9.175, 4.836, 8.88], [6.327, 1.685, 5.483], [5.993, 0.391, 6.411], [7.094, 10.064, 10.343], [3.917, 8.738, 12.368], [0.166, 2.249, 6.116], [3.303, 5.57, 6.558], [10.278, 5.247, 12.549], [5.41, 5.811, 7.949], [2.508, 6.942, 6.975], [4.582, 7.678, 13.406], [7.279, 2.739, 12.985], [7.795, 8.815, 9.588], [2.224, 7.022, 8.568], [3.272, 8.268, 6.483], [9.987, 6.098, 8.213], [8.67, 9.215, 6.774], [1.891, 0.118, 5.942], [8.772, 8.141, 10.705], [4.352, 3.371, 7.819], [6.919, 2.641, 14.52], [10.084, 5.055, 5.811], [0.534, 0.724, 6.646], [9.733, 4.234, 10.249], [1.067, 7.062, 6.264], [2.714, 9.512, 13.08], [6.183, 3.81, 12.284], [8.748, 9.251, 8.395], [8.274, 3.358, 5.402], [9.363, 3.619, 7.841], [5.638, 2.512, 8.408], [3.685, 3.898, 11.229], [6.743, 10.205, 11.917], [4.161, 6.467, 16.694], [10.075, 3.854, 11.764], [4.597, 10.316, 5.843], [0.81, 0.624, 8.275], [6.348, 6.304, 9.149], [2.609, 2.604, 11.452], [4.85, 5.124, 16.049], [2.168, 0.381, 9.165], [7.698, 5.417, 9.144], [5.166, 9.822, 12.081], [1.019, 3.04, 11.741], [2.466, 3.039, 16.147], [8.701, 0.741, 16.04], [0.055, 8.876, 19.98], [1.94, 0.766, 23.165], [1.811, 4.714, 19.384], [1.082, 0.037, 15.641], [3.689, 7.165, 23.597], [3.689, 9.972, 23.538], [7.188, 9.974, 23.546], [7.191, 1.915, 23.596], [3.69, 4.722, 23.543], [7.136, 3.425, 19.929], [3.752, 1.494, 15.721], [7.547, 5.585, 18.688], [8.93, 4.769, 21.589], [3.882, 8.779, 19.991], [8.938, 7.49, 21.782], [8.939, 0.768, 23.168], [5.438, 10.017, 21.584], [6.826, 1.262, 12.356], [1.94, 9.052, 18.018], [5.439, 10.135, 19.419], [7.105, 7.504, 16.267], [1.94, 6.017, 23.17], [10.279, 5.712, 18.732], [6.062, 9.714, 14.904], [8.928, 10.018, 21.584], [0.312, 7.21, 16.365], [7.187, 4.724, 23.551], [5.438, 4.768, 21.589], [5.441, 0.767, 23.169], [7.115, 8.711, 19.963], [5.556, 4.627, 19.325], [0.672, 2.912, 15.371], [3.689, 1.913, 23.596], [0.19, 3.353, 22.07], [0.367, 7.661, 18.3], [3.65, 7.767, 18.257], [1.937, 4.764, 21.587], [8.824, 3.071, 12.481], [3.691, 8.602, 22.067], [1.94, 2.238, 21.778], [5.44, 7.49, 21.784], [1.937, 10.013, 21.582], [7.046, 7.466, 18.251], [8.95, 4.217, 19.271], [0.187, 9.972, 23.535], [0.19, 7.165, 23.596], [3.676, 3.877, 19.802], [10.086, 0.758, 18.643], [0.19, 8.602, 22.066], [0.273, 3.465, 19.967], [7.19, 3.358, 22.073], [10.31, 1.504, 16.773], [7.191, 7.166, 23.598], [3.69, 3.354, 22.069], [2.143, 6.657, 19.05], [5.317, 7.964, 15.352], [0.191, 1.913, 23.595], [8.938, 6.019, 23.173], [5.442, 2.24, 21.784], [3.952, 0.539, 18.502], [8.793, 10.008, 19.437], [5.44, 6.018, 23.174], [8.94, 2.242, 21.782], [0.188, 4.723, 23.541], [5.471, 8.806, 17.851], [2.875, 0.061, 16.791], [5.204, 6.528, 19.083], [1.939, 7.487, 21.78], [9.145, 3.254, 17.485], [7.189, 8.607, 22.07], [10.357, 4.996, 16.346], [7.078, 2.132, 16.761], [1.642, 8.235, 14.868], [1.873, 4.421, 17.424], [7.129, 0.605, 18.832], [1.802, 1.692, 17.578], [10.148, 10.254, 12.07], [4.91, 0.966, 13.937], [3.556, 8.815, 16.022], [5.44, 4.157, 17.252], [3.987, 5.523, 13.248], [1.679, 0.37, 19.577], [3.698, 4.315, 15.193], [8.886, 8.498, 18.048], [1.166, 0.711, 13.372], [8.234, 9.238, 15.336]]}, "structure_after_r2SCAN": {"cell_angstrom": [10.5, 10.5, 29.0], "elements": "O Si O O O O O O O O O O O Si Si Si O O Si Si O O O O Si Si O Si Si O Si O Si O O O O Si O Si Si O O O Si O O O O O Si O O O O O O O Si O Si O Si O O Si Si Si Si O O O Hf O O Hf Hf O O O O O O O O O O O O Hf O O O Hf O Hf O O O O O O Hf O Hf O O Hf Hf Hf O O Hf O O O Hf Hf O O O O Hf O Hf Hf O Hf O Hf O Hf O O Hf Hf O O O Hf O O O Hf Ca Ca Ca O O O O Ca O O Ca Ca O O Ca Ca", "tags": "0110011100010000110011011111000110010011100000101001011000011110001100111112112222211121222111121121222111221121222211221121212211222112221112121111111111111111", "positions_angstrom": [[9.02, 7.674, 6.283], [9.265, 8.954, 12.039], [3.527, 7.904, 10.934], [6.569, 7.898, 8.893], [5.704, 0.952, 7.935], [1.857, 6.515, 13.363], [7.772, 9.298, 12.741], [2.579, 1.649, 10.081], [7.184, 9.766, 6.345], [5.627, 4.313, 5.717], [6.888, 3.154, 7.602], [3.07, 1.895, 12.715], [9.786, 10.264, 6.243], [10.114, 6.482, 6.621], [3.222, 9.884, 6.563], [6.782, 3.162, 5.974], [10.068, 7.828, 12.959], [5.598, 5.836, 14.752], [4.653, 4.762, 6.983], [9.652, 3.538, 6.258], [5.558, 5.618, 10.462], [1.03, 7.042, 10.87], [3.261, 10.345, 8.115], [5.746, 2.817, 9.965], [5.312, 4.056, 10.907], [2.152, 7.873, 10.017], [1.791, 9.466, 9.929], [0.604, 6.649, 12.398], [9.175, 4.836, 8.88], [6.327, 1.685, 5.483], [5.993, 0.391, 6.411], [7.077, 10.075, 10.311], [3.874, 8.788, 12.313], [0.166, 2.249, 6.116], [3.303, 5.57, 6.558], [10.239, 5.273, 12.523], [5.41, 5.811, 7.949], [2.508, 6.942, 6.975], [4.537, 7.736, 13.346], [7.246, 2.748, 12.954], [7.781, 8.82, 9.581], [2.224, 7.022, 8.568], [3.272, 8.268, 6.483], [9.987, 6.098, 8.213], [8.67, 9.215, 6.774], [1.891, 0.118, 5.942], [8.74, 8.129, 10.695], [4.352, 3.371, 7.819], [6.812, 2.636, 14.467], [10.084, 5.055, 5.811], [0.534, 0.724, 6.646], [9.718, 4.228, 10.244], [1.067, 7.062, 6.264], [2.64, 9.541, 12.986], [6.175, 3.83, 12.249], [8.748, 9.251, 8.395], [8.274, 3.358, 5.402], [9.363, 3.619, 7.841], [5.638, 2.512, 8.408], [3.665, 3.924, 11.172], [6.706, 10.225, 11.883], [4.014, 6.476, 16.548], [10.052, 3.865, 11.766], [4.597, 10.316, 5.843], [0.81, 0.624, 8.275], [6.348, 6.304, 9.149], [2.593, 2.634, 11.413], [4.736, 5.142, 15.921], [2.168, 0.381, 9.165], [7.698, 5.417, 9.144], [5.119, 9.874, 12.02], [1.004, 3.066, 11.716], [2.335, 3.086, 15.99], [8.556, 0.783, 15.961], [-0.112, 8.918, 19.817], [1.784, 0.811, 22.999], [1.663, 4.758, 19.221], [0.921, 0.061, 15.507], [3.533, 7.21, 23.431], [3.533, 10.017, 23.372], [7.032, 10.018, 23.379], [7.035, 1.96, 23.43], [3.534, 4.767, 23.377], [6.991, 3.453, 19.76], [3.59, 1.515, 15.567], [7.402, 5.633, 18.597], [8.774, 4.814, 21.423], [3.735, 8.813, 19.819], [8.782, 7.535, 21.616], [8.783, 0.813, 23.002], [5.282, 10.062, 21.418], [6.817, 1.284, 12.295], [1.773, 9.097, 17.861], [5.29, 10.158, 19.261], [7.004, 7.494, 16.171], [1.784, 6.062, 23.004], [10.129, 5.762, 18.57], [6.002, 9.747, 14.836], [8.772, 10.062, 21.418], [0.128, 7.277, 16.217], [7.031, 4.769, 23.385], [5.282, 4.813, 21.422], [5.285, 0.812, 23.003], [6.973, 8.764, 19.804], [5.407, 4.673, 19.192], [0.556, 2.949, 15.191], [3.533, 1.958, 23.429], [0.034, 3.398, 21.904], [0.214, 7.713, 18.156], [3.495, 7.799, 18.098], [1.781, 4.809, 21.421], [8.804, 3.084, 12.488], [3.535, 8.647, 21.901], [1.784, 2.283, 21.612], [5.284, 7.534, 21.618], [1.781, 10.058, 21.416], [6.908, 7.494, 18.14], [8.809, 4.267, 19.136], [0.031, 10.017, 23.369], [0.034, 7.21, 23.429], [3.52, 3.919, 19.636], [9.944, 0.82, 18.504], [0.034, 8.646, 21.9], [0.13, 3.51, 19.8], [7.034, 3.403, 21.906], [10.164, 1.572, 16.634], [7.035, 7.211, 23.432], [3.534, 3.398, 21.903], [1.988, 6.698, 18.876], [5.234, 8.016, 15.294], [0.035, 1.958, 23.428], [8.782, 6.064, 23.007], [5.286, 2.285, 21.618], [3.806, 0.566, 18.351], [8.646, 10.068, 19.279], [5.284, 6.063, 23.008], [8.784, 2.286, 21.616], [0.032, 4.768, 23.375], [5.342, 8.824, 17.682], [2.719, 0.103, 16.654], [5.055, 6.567, 18.925], [1.783, 7.532, 21.614], [9.02, 3.314, 17.332], [7.033, 8.652, 21.904], [10.212, 5.065, 16.199], [6.949, 2.174, 16.73], [1.523, 8.278, 14.786], [1.73, 4.471, 17.256], [6.97, 0.646, 18.682], [1.659, 1.747, 17.423], [10.094, 10.281, 12.0], [4.895, 1.032, 13.896], [3.435, 8.853, 15.922], [5.31, 4.177, 17.128], [3.945, 5.596, 13.153], [1.531, 0.436, 19.428], [3.611, 4.324, 15.038], [8.735, 8.58, 17.872], [1.12, 0.752, 13.293], [8.194, 9.23, 15.357]]}, "run_times": ["melt and quench of 2 cells with the learned potential PET-MAD, 64 runs (160 atoms): 2,224 to 5,007 s each on 4 vCPUs (AMD EPYC, Intel Xeon).", "r²SCAN relaxation, 128 runs (160 atoms): 94 to 841 s each on 16 vCPUs (AMD EPYC, Intel Xeon).", "HSE06 single point, 4 runs (160 atoms): 440 to 697 s each on 16 vCPUs (AMD EPYC, Intel Xeon)."]}